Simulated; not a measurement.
{"formula": "MgHfAuZn", "space_group": "F-43m", "property": "orbital make-up of the electronic states", "method": {"name": "r²SCAN, with Löwdin's projections of the states", "program": "our DFT code", "known_error": "In our tests on 61 crystals, our DFT code and VASP agreed within 0.05 eV on a centre and 1 point on a share nine times in ten, but another choice of orbitals often changes a share by 10 to 60% of itself, and typically moves a centre by 0.1 eV, or by 0.3 for an early metal's d and 0.7 for a metal's p."}, "notes": ["Our DFT code projects the states on free atoms' orbitals, made orthogonal by Löwdin's method, and our own script averages over energy, so counts and shares are approximate.", "A shell's centre is the mean energy of the middle 80% of its filled states, over all its element's atoms, and its marks are the means around their 10% and 90% points. Its count includes its share of the bonds, so a formally empty shell has one too.", "In our tests against measurement (in arXiv:1505.05245 and arXiv:2007.11150), r²SCAN put the d states of Zn and Cd 1.6 to 3.2 eV too high.", "Energies are from the Fermi level, and states are counted down to −12 eV, or −17 for Hf 5d and Zn 3d. A shell may have gaps between its marks, so its centre is a mean and needn't be a level. Weight in a distant band can pull a mark far out, and the centre too.", "Densities of states are of both spins, and are converged to about 5%, except beside narrow peaks and in dips. Those at the Fermi level are averaged over about 0.1 eV, so beside a steep edge they take in its tail.", "These states are calculated without spin–orbit coupling, which would split Au 5d and Hf 5d."], "caution": "Some of these results are doubtful; see the notes after them.", "structure": {"cell": {"a": 6.573}, "sites": [["Mg", "4a", 0, 0, 0], ["Hf", "4b", 0.5, 0.5, 0.5], ["Au", "4c", 0.25, 0.25, 0.25], ["Zn", "4d", 0.75, 0.75, 0.75]], "relaxed_in": "r²SCAN", "starting_structure": "a calculated one from the Alexandria database"}, "values": {"filled_shells": {"Hf 5d": {"electrons_per_atom": 3.7, "centre_eV": -2.69, "lower_mark_eV": -6.4, "upper_mark_eV": -0.7}, "Au 5d": {"electrons_per_atom": 9.6, "centre_eV": -5.71, "lower_mark_eV": -6.4, "upper_mark_eV": -4.7}, "Zn 3d": {"electrons_per_atom": 9.9, "centre_eV": -7.81, "lower_mark_eV": -7.9, "upper_mark_eV": -7.6}}, "states_at_the_fermi_level_per_eV_per_atom": 0.36, "mean_states_per_eV_per_atom_in_ranges_from_the_fermi_level": {"−1.5 to 0 eV": 0.39, "−0.3 to 0 eV": 0.29, "0 to 0.3 eV": 0.4, "0 to 1.5 eV": 0.63}, "shares_at_the_fermi_level_percent": {"Hf 5d": 50, "Au 5d": 7, "Zn 3d": 1, "the rest": 42}, "states_at_the_fermi_level_per_eV_per_atom_of_its_element": {"Hf 5d": 0.73, "Au 5d": 0.11, "Zn 3d": 0.009}}, "ground_state": {"method": "r²SCAN", "program": "our DFT code", "energy_above_hull_meV_per_atom": 44, "magnetic_order": "none"}, "notes_on_the_results": {"notes": ["Within 1.5 eV of the Fermi level the density of states, per eV and atom and averaged over about 0.1 eV, is highest (1.87) at +1.45 eV. Within 1.5 eV of the Fermi level it is lowest (0.21) at −0.50 eV.", "The rest of the states lies in shells that aren't named, such as most elements' outer s, or in no orbital, as between the atoms. At the Fermi level it is so large that the named shells are a poor description. Most metals' empty p shells aren't projected on, so their neighbours' counts and shares take in part of that weight."]}, "run_times": {"this_property": ["Our DFT code, r²SCAN single point with density of states (4 atoms, 9×9×9 k-mesh, 17×17×17 k-mesh for the density of states): 22 s on 4 vCPUs (AMD EPYC)."]}}